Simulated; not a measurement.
{"material": "amorphous SiO₂/largely crystalline HfO₂ with an oxide layer of 75% Zr and 25% Sr", "family": "dipole layers between amorphous silica and largely crystalline hafnia", "design": {"dopant": "Sr", "codopant": "Zr", "share": 75}, "added_cations_1e14_per_cm2": {"Sr": 1.81, "Zr": 5.44}, "method": "Learned potentials made this structure. NEP89 quenched the two films, and PET-MAD relaxed them, and then, with every mass set to 25 u, melted the middle of the stack at 5000 K, held it at 3200 K for 4.5 ps, cooled it to 1400 K in 9 ps and then to 100 K, and relaxed it. r²SCAN at 500 eV (PAW, Γ point, dipole correction) then relaxed it for up to 12 steps, towards 0.12 eV/Å. Atoms tagged 0 stayed where the potentials put them, and those tagged 2 moved as one body. The undoped stacks' and crystalline oxides' values were calculated beforehand in the DFT code, with the same PAW files. A threshold shift is the vacuum step of a blank, which is the same stack with a layer of HfO₂, less this stack's.", "check_against_measurements": "This method missed its check: for six elements, differences between mean shifts were 0.32 V off, where 0.25 was allowed and predicting no change gives 0.44. That supports a large change's direction, and not its size. The other quantities are unchecked. Measured with Sr alone, in other stacks: the most negative of five caps of unknown dose (Kirsch et al., Applied Physics Letters, 2008), whose shifts were 0.25 to 0.6 V in size (Sivasubramani et al., VLSI Symposium 2007). No measured shift was compared for Zr.", "limits": "There is no silicon channel, gate metal or fixed charge, and the layer was put at the interface by hand. The potentials have no explicit long-range electrostatics. PET-MAD's energies favour large dipoles more than r²SCAN's do, so it probably exaggerates differences between layers. The slab's free faces can set its gap. The melt's height is fixed by an assumed volume for each oxide, which the added thickness mostly repeats.", "note": "This is one small glass. Its step scatters from glass to glass by 0.6 to 1.2 V, depending on the layer, so only the mean of many is a prediction. A state's shares are as the DFT code divides it among the atoms, and another division would give other shares.", "zero_of_the_shifts": "The blank only adds HfO₂ to HfO₂, which should shift nothing, yet its vacuum step lies 0.26 ± 0.05 V from that of the stack with no layer, for an unknown cause. So the zero of these shifts is unsure by about that much, and those from the blank were mostly more negative than the measured ones.", "threshold_shift_of_all_cells_V": {"mean": -0.429, "standard_error": 0.064, "cells": 127, "mean_from_the_stack_with_no_layer": -0.161}, "r2SCAN": {"vacuum_step_hafnia_less_silica_eV": -0.793, "slab_gap_eV": 4.021, "highest_filled_state_shares": {"Si": 0.0, "O": 0.95, "Hf": 0.05, "Zr": 0.0, "Sr": 0.0}, "lowest_empty_state_shares": {"Si": 0.02, "O": 0.4, "Hf": 0.14, "Zr": 0.43, "Sr": 0.01}, "threshold_shift_V": -0.686, "largest_force_left_eV_per_angstrom": 0.063, "dopants": {"Sr": {"effective_coordination_number": 5.88, "oxygen_bond_angstrom": 2.636, "share_of_its_oxygens_on_Si": 0.42, "share_of_its_oxygens_on_Hf": 0.67}, "Zr": {"effective_coordination_number": 5.41, "oxygen_bond_angstrom": 2.087, "share_of_its_oxygens_on_Si": 0.3, "share_of_its_oxygens_on_Hf": 0.7}}, "Si_O_Si_bridges": 44, "oxygens_on_one_Si": 9, "O_O_bonds": 0}, "structure_from_the_learned_potentials": {"cell_angstrom": [10.5, 10.5, 29.0], "elements": "Si O Si O O O O O O Si O O Si O O O Si O O O Si O O O Si O O O O O Si O Si Si Si Si Si Si O O O O O Si Si O O O Si O O Si O Si Si O O Si O Si O O O O Si O O O O O Si O O Hf O O O O O O O O Hf Hf O Hf O O Hf O O O O O O O O O Hf Hf Hf Hf Hf Hf Hf O Hf O O O O O Hf Hf Hf Hf O O O Hf O O O Hf O O O Hf O O O O O Hf Hf O O O O Hf O Hf O O Zr O O O O O Sr Zr O O O O Zr Zr Zr Zr Sr O O O O O", "tags": "0010100110000100011111110000010100001110001101101101011001100100011011102112212211121121212121122212121112211112112122112222112222121221121212211111111111111111111111", "positions_angstrom": [[4.132, 8.754, 5.817], [2.688, 8.373, 5.116], [9.94, 9.655, 11.641], [7.721, 10.191, 6.179], [5.667, 0.449, 12.382], [3.812, 10.216, 6.425], [1.936, 1.716, 5.936], [3.913, 2.994, 10.008], [4.263, 8.748, 12.099], [5.612, 3.394, 6.529], [0.353, 2.418, 8.026], [10.269, 0.332, 6.532], [8.254, 7.881, 8.353], [9.038, 2.952, 10.151], [8.756, 3.938, 7.788], [3.432, 5.638, 8.236], [9.342, 2.672, 8.619], [2.17, 1.396, 11.097], [2.198, 6.963, 12.204], [6.276, 2.377, 10.609], [3.716, 7.268, 11.625], [5.892, 4.932, 10.294], [7.973, 1.81, 12.401], [1.286, 6.37, 9.792], [0.407, 1.832, 6.487], [3.043, 1.366, 8.205], [9.001, 9.326, 8.336], [4.945, 4.82, 6.106], [0.233, 7.231, 5.437], [0.33, 8.477, 10.984], [9.237, 6.753, 5.876], [3.545, 7.51, 9.999], [8.638, 3.799, 6.161], [2.546, 6.866, 8.861], [3.883, 5.871, 6.681], [1.753, 7.31, 5.963], [0.825, 6.939, 11.243], [6.35, 1.936, 12.172], [4.244, 0.226, 10.156], [9.83, 2.774, 5.66], [2.514, 5.866, 5.785], [5.71, 3.415, 8.134], [10.386, 2.713, 12.177], [0.774, 9.26, 14.927], [7.04, 8.724, 5.959], [7.462, 4.714, 12.411], [0.1, 10.33, 12.91], [8.46, 1.379, 8.141], [5.442, 3.468, 9.725], [9.582, 0.454, 10.709], [4.424, 7.41, 6.706], [7.442, 8.201, 11.11], [5.634, 8.903, 5.155], [6.236, 5.558, 11.77], [9.23, 1.905, 11.367], [9.16, 6.843, 7.498], [8.917, 5.226, 5.448], [3.241, 1.501, 9.857], [8.091, 7.407, 9.868], [3.354, 1.25, 6.637], [6.888, 8.104, 7.481], [10.183, 6.027, 11.935], [7.098, 3.296, 5.864], [4.581, 2.198, 6.125], [8.854, 0.055, 7.291], [5.551, 2.867, 13.21], [6.339, 9.218, 10.541], [1.863, 7.658, 7.582], [6.836, 7.084, 12.076], [4.652, 6.028, 12.164], [5.064, 9.924, 11.27], [8.114, 7.74, 5.213], [9.144, 1.562, 23.83], [6.531, 1.259, 17.479], [7.892, 5.119, 20.272], [6.335, 1.56, 23.88], [9.145, 5.064, 23.828], [5.471, 6.292, 18.388], [1.405, 3.311, 22.069], [3.901, 8.56, 23.831], [2.806, 8.507, 20.153], [7.702, 2.15, 15.727], [9.142, 0.029, 19.682], [10.44, 10.309, 23.457], [10.311, 1.931, 19.517], [1.31, 3.408, 15.821], [3.896, 1.567, 23.826], [3.005, 6.829, 17.986], [7.773, 1.561, 22.357], [7.48, 3.243, 18.149], [3.936, 6.81, 21.871], [2.716, 2.405, 14.348], [9.151, 8.562, 23.831], [7.925, 1.524, 20.295], [3.541, 7.127, 15.13], [3.892, 5.064, 23.832], [6.334, 5.06, 23.882], [3.93, 3.318, 21.871], [4.586, 3.07, 14.937], [5.19, 6.811, 23.457], [1.691, 6.423, 14.933], [2.524, 5.062, 22.355], [8.772, 3.324, 19.724], [9.136, 6.636, 19.644], [4.082, 6.879, 19.777], [6.656, 3.311, 22.068], [10.442, 6.811, 23.453], [1.039, 1.352, 16.705], [4.989, 1.587, 16.136], [5.325, 8.59, 19.546], [0.464, 10.048, 18.952], [9.182, 3.31, 21.874], [1.488, 5.257, 18.579], [1.545, 1.487, 18.662], [7.772, 5.061, 22.357], [4.196, 10.374, 19.78], [9.184, 10.31, 21.873], [1.086, 5.062, 23.878], [8.276, 6.845, 17.86], [6.641, 8.017, 18.026], [1.085, 1.56, 23.884], [6.342, 8.562, 23.883], [6.659, 10.31, 22.065], [5.185, 3.311, 23.455], [0.893, 4.736, 14.103], [1.057, 5.53, 16.576], [6.66, 6.812, 22.07], [5.192, 10.309, 23.455], [1.409, 10.312, 22.069], [3.935, 10.308, 21.874], [8.241, 8.616, 19.905], [9.185, 6.812, 21.871], [1.503, 8.551, 16.274], [2.528, 8.562, 22.357], [2.521, 1.562, 22.358], [2.759, 5.32, 20.147], [1.953, 3.382, 17.938], [1.411, 6.813, 22.063], [10.2, 4.78, 19.331], [10.436, 3.31, 23.457], [6.26, 9.792, 17.131], [7.777, 8.561, 22.358], [1.092, 8.56, 23.88], [0.495, 7.156, 19.038], [9.534, 4.536, 13.07], [5.893, 4.48, 15.826], [9.808, 9.829, 15.402], [0.396, 7.815, 14.2], [3.032, 10.252, 18.092], [8.515, 0.533, 17.804], [4.04, 9.702, 15.72], [1.699, 8.611, 18.307], [5.476, 1.147, 19.108], [8.719, 5.236, 14.769], [2.757, 1.326, 20.229], [8.519, 8.942, 12.08], [1.438, 1.404, 13.088], [7.968, 4.045, 16.313], [4.657, 6.042, 16.437], [9.597, 1.251, 16.083], [8.296, 7.681, 14.644], [0.091, 2.173, 14.531], [1.978, 10.239, 14.402], [3.28, 4.512, 15.686], [6.117, 7.406, 16.107], [9.855, 3.391, 16.65]]}, "structure_after_r2SCAN": {"cell_angstrom": [10.5, 10.5, 29.0], "elements": "Si O Si O O O O O O Si O O Si O O O Si O O O Si O O O Si O O O O O Si O Si Si Si Si Si Si O O O O O Si Si O O O Si O O Si O Si Si O O Si O Si O O O O Si O O O O O Si O O Hf O O O O O O O O Hf Hf O Hf O O Hf O O O O O O O O O Hf Hf Hf Hf Hf Hf Hf O Hf O O O O O Hf Hf Hf Hf O O O Hf O O O Hf O O O Hf O O O O O Hf Hf O O O O Hf O Hf O O Zr O O O O O Sr Zr O O O O Zr Zr Zr Zr Sr O O O O O", "tags": "0010100110000100011111110000010100001110001101101101011001100100011011102112212211121121212121122212121112211112112122112222112222121221121212211111111111111111111111", "positions_angstrom": [[4.132, 8.754, 5.817], [2.688, 8.373, 5.116], [10.016, 9.738, 11.645], [7.721, 10.191, 6.179], [5.653, 0.521, 12.413], [3.812, 10.216, 6.425], [1.936, 1.716, 5.936], [3.951, 3.028, 10.003], [4.333, 8.78, 12.051], [5.612, 3.394, 6.529], [0.353, 2.418, 8.026], [10.269, 0.332, 6.532], [8.254, 7.881, 8.353], [8.934, 2.977, 10.112], [8.756, 3.938, 7.788], [3.432, 5.638, 8.236], [9.342, 2.672, 8.619], [2.209, 1.462, 11.047], [2.258, 7.039, 12.192], [6.308, 2.352, 10.559], [3.786, 7.3, 11.592], [5.954, 4.941, 10.278], [7.987, 1.814, 12.387], [1.302, 6.415, 9.802], [0.407, 1.832, 6.487], [3.043, 1.366, 8.205], [9.001, 9.326, 8.336], [4.945, 4.82, 6.106], [0.233, 7.231, 5.437], [0.459, 8.615, 10.972], [9.237, 6.753, 5.876], [3.582, 7.516, 9.968], [8.638, 3.799, 6.161], [2.546, 6.866, 8.861], [3.883, 5.871, 6.681], [1.753, 7.31, 5.963], [0.863, 7.047, 11.234], [6.372, 1.994, 12.139], [4.301, 0.266, 10.146], [9.83, 2.774, 5.66], [2.514, 5.866, 5.785], [5.71, 3.415, 8.134], [10.434, 2.797, 11.971], [0.792, 9.657, 14.53], [7.04, 8.724, 5.959], [7.536, 4.727, 12.372], [0.142, 10.488, 12.92], [8.46, 1.379, 8.141], [5.486, 3.486, 9.722], [9.628, 0.508, 10.7], [4.424, 7.41, 6.706], [7.519, 8.239, 11.126], [5.634, 8.903, 5.155], [6.316, 5.584, 11.75], [9.216, 1.959, 11.325], [9.16, 6.843, 7.498], [8.917, 5.226, 5.448], [3.298, 1.534, 9.832], [8.122, 7.428, 9.87], [3.354, 1.25, 6.637], [6.888, 8.104, 7.481], [10.173, 6.168, 11.84], [7.098, 3.296, 5.864], [4.581, 2.198, 6.125], [8.854, 0.055, 7.291], [5.543, 3.014, 13.06], [6.445, 9.308, 10.577], [1.863, 7.658, 7.582], [6.876, 7.118, 12.05], [4.706, 6.048, 12.13], [5.13, 9.975, 11.263], [8.114, 7.74, 5.213], [9.251, 2.035, 23.484], [6.56, 1.715, 17.264], [8.007, 5.584, 19.911], [6.442, 2.033, 23.535], [9.252, 5.538, 23.482], [5.589, 6.758, 18.111], [1.512, 3.784, 21.723], [4.007, 9.034, 23.486], [2.877, 8.969, 19.8], [7.744, 2.525, 15.462], [9.268, 0.492, 19.384], [10.546, 10.782, 23.111], [10.432, 2.348, 19.226], [1.292, 3.883, 15.619], [4.002, 2.04, 23.48], [3.112, 7.278, 17.647], [7.879, 2.035, 22.012], [7.443, 3.667, 17.905], [4.043, 7.283, 21.526], [2.706, 2.836, 14.15], [9.258, 9.036, 23.485], [8.044, 1.995, 19.956], [3.672, 7.578, 14.831], [3.999, 5.538, 23.486], [6.441, 5.534, 23.536], [4.037, 3.791, 21.526], [4.58, 3.512, 14.733], [5.296, 7.284, 23.111], [1.82, 6.852, 14.686], [2.631, 5.536, 22.01], [8.895, 3.781, 19.364], [9.253, 7.101, 19.318], [4.168, 7.347, 19.456], [6.762, 3.785, 21.722], [10.549, 7.285, 23.107], [1.103, 1.808, 16.352], [4.998, 2.086, 15.964], [5.416, 9.049, 19.295], [0.537, 10.492, 18.54], [9.288, 3.783, 21.528], [1.583, 5.719, 18.29], [1.644, 1.911, 18.32], [7.879, 5.535, 22.011], [4.254, 10.806, 19.452], [9.291, 10.783, 21.527], [1.192, 5.535, 23.533], [8.408, 7.375, 17.506], [6.73, 8.497, 17.793], [1.192, 2.034, 23.539], [6.448, 9.036, 23.537], [6.765, 10.784, 21.719], [5.292, 3.785, 23.109], [0.983, 5.12, 13.902], [1.063, 5.966, 16.316], [6.767, 7.286, 21.725], [5.299, 10.783, 23.11], [1.515, 10.785, 21.723], [4.042, 10.781, 21.528], [8.313, 9.071, 19.587], [9.292, 7.286, 21.525], [1.573, 8.887, 15.89], [2.634, 9.036, 22.012], [2.628, 2.035, 22.012], [2.874, 5.78, 19.826], [2.02, 3.826, 17.66], [1.518, 7.286, 21.717], [10.33, 5.257, 19.083], [10.542, 3.783, 23.112], [6.299, 10.254, 16.899], [7.884, 9.035, 22.013], [1.199, 9.033, 23.534], [0.604, 7.619, 18.712], [9.647, 4.653, 13.029], [5.935, 4.913, 15.526], [9.908, 10.201, 15.265], [0.44, 8.149, 13.901], [3.115, 10.694, 17.73], [8.551, 0.968, 17.537], [4.218, 10.094, 15.353], [1.787, 9.057, 17.91], [5.543, 1.609, 18.897], [8.828, 5.543, 14.629], [2.837, 1.771, 19.884], [8.619, 8.98, 12.074], [1.507, 1.74, 12.958], [7.967, 4.392, 16.073], [4.752, 6.507, 16.162], [9.635, 1.634, 15.88], [8.492, 7.953, 14.77], [-0.022, 2.772, 14.308], [2.097, 10.627, 14.161], [3.313, 5.013, 15.434], [6.189, 7.897, 15.858], [9.843, 3.752, 16.613]]}, "run_times": ["melt and quench of 2 cells with the learned potential PET-MAD, 64 runs (166 atoms): 2,000 to 5,212 s each on 4 vCPUs (AMD EPYC, Intel Xeon).", "r²SCAN relaxation, 128 runs (166 atoms): 101 to 847 s each on 16 vCPUs (AMD EPYC, Intel Xeon).", "HSE06 single point, 4 runs (166 atoms): 490 to 643 s each on 16 vCPUs (AMD EPYC)."]}